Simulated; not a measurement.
{"formula": "Zr2PS", "space_group": "R3m", "property": "electric field gradients and quadrupole couplings", "method": {"name": "r²SCAN", "program": "dft", "known_error": "In our tests on 74 crystals, 83 quadrupole couplings of various elements lay typically 10% from the measured ones, and within 25% four times in five, though small ones can be far off."}, "notes": ["The gradients are for atoms at rest. Vzz is the tensor's principal value of largest size. A coupling is the size of eQVzz/h, for the isotope's tabulated quadrupole moment Q (Stone, IAEA, INDC(NDS)-0833, 2021). A site's number counts its element's sites in the structure's order."], "caution": "Some of these results are doubtful; see the notes after them.", "structure": {"cell": {"a": 3.629, "c": 19.392}, "sites": [["Zr", "3a", 0, 0, 0], ["Zr", "3a", 0, 0, 0.1802], ["P", "3a", 0, 0, 0.5897], ["S", "3a", 0, 0, 0.4209]], "relaxed_in": "r²SCAN", "starting_structure": "a calculated one from the Alexandria database"}, "values": {"sites": {"Zr1": {"Vzz_1e21_V_per_m2": -0.84, "asymmetry": 0.0, "isotope": "91Zr", "quadrupole_coupling_size_MHz": 3.59, "highest_NQR_line_MHz": 1.08}, "Zr2": {"Vzz_1e21_V_per_m2": 0.58, "asymmetry": 0.0, "isotope": "91Zr", "quadrupole_coupling_size_MHz": 2.48, "highest_NQR_line_MHz": 0.744}, "P": {"Vzz_1e21_V_per_m2": 0.23, "asymmetry": 0.0}, "S": {"Vzz_1e21_V_per_m2": 0.76, "asymmetry": 0.0, "Vzz_axis": "along c", "isotope": "33S", "quadrupole_coupling_size_MHz": 1.28, "highest_NQR_line_MHz": 0.641}}}, "ground_state": {"method": "r²SCAN", "program": "dft", "energy_above_hull_meV_per_atom": 100, "magnetic_order": "none"}, "notes_on_the_results": {"notes": ["By Löwdin's projections, S's p orbital along the axis of Vzz holds 1.54 electrons, and the two across it 1.57 each on average. These counts move charge from anions to cations, so they compare only between sites with like neighbours, and to about 0.03 electron. In our tests an imbalance of under 0.2 electron followed the gradient poorly.", "At Zr1, Zr2 and P, a coarser mesh of k-points may change the gradient by up to a quarter, or by 0.04 × 10²¹ V/m² where it is small."]}, "run_times": {"this_property": ["r²SCAN single point with electric field gradients, 2 runs (4 atoms): 8 s (6,125 k-points) and 20 s (16,384 k-points) on 16 vCPUs (AMD EPYC).", "r²SCAN single point (4 atoms, 2,916 k-points): 18 s on 4 vCPUs (AMD EPYC).", "Together these used 8.7 vCPU-minutes."]}}